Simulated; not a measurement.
{"formula": "CdZnSeS", "space_group": "P3m1", "property": "infrared spectrum", "method": {"name": "r²SCAN, from the harmonic vibrations at Γ and the Born charges", "program": "dft", "known_error": "In our tests of r²SCAN on 200 measured infrared and Raman lines of 41 crystals, half of the frequencies were within 1.6% and nine in ten within 7%, soft ones worst, but no intensity was compared with a measurement."}, "notes": ["By symmetry, the optical modes are 3A1 + 3E, seen in both Raman and infrared spectra.", "Only a few kinds of bond are examined in naming a mode's motion, so it may also stretch others.", "The lines are at their harmonic, transverse frequencies. Stability away from Γ wasn't calculated. Intensities are areas, averaged over directions and for a mole of the formula as it's written. A relative one has the largest as 100. Brackets give the direction of the field that is absorbed. Only the main shares of the kinetic energy are given.", "The remaining notes are on the crystal's structure and ground state.", "The gap in r²SCAN is typically 20 to 30% too narrow, by our tests."], "structure": {"cell": {"a": 4.041, "c": 6.775}, "sites": [["Cd", "1a", 0, 0, 0], ["Zn", "1b", "1/3", "2/3", 0.4721], ["Se", "1b", "1/3", "2/3", 0.833], ["S", "1a", 0, 0, 0.3733]], "relaxed_in": "r²SCAN", "starting_structure": "a calculated one from the Materials Project"}, "values": {"infrared_active_lines": 6, "strongest_line_cm-1": 218, "its_intensity_km_per_mol": 391, "total_intensity_km_per_mol": 917, "highest_polar_longitudinal_frequency_cm-1": 305, "lines": [{"frequency_cm-1": 47, "symmetry": "E (⊥ c)", "relative_intensity": 0, "raman_active": true, "kinetic_energy": "Zn 49%, Cd 24%, S 17%"}, {"frequency_cm-1": 162, "symmetry": "A1 (∥ c)", "relative_intensity": 0, "raman_active": true, "kinetic_energy": "Cd 51%, Zn 34%"}, {"frequency_cm-1": 183, "symmetry": "E (⊥ c)", "relative_intensity": 51, "raman_active": true, "kinetic_energy": "Se 62%, Cd 37%"}, {"frequency_cm-1": 208, "symmetry": "A1 (∥ c)", "relative_intensity": 52, "raman_active": true, "kinetic_energy": "Se 52%, Zn 43%", "motion": "stretches Zn–Se"}, {"frequency_cm-1": 218, "symmetry": "E (⊥ c)", "relative_intensity": 100, "raman_active": true, "kinetic_energy": "S 72%, Zn 28%", "motion": "stretches Zn–S"}, {"frequency_cm-1": 278, "symmetry": "A1 (∥ c)", "relative_intensity": 30, "raman_active": true, "kinetic_energy": "S 86%"}]}, "ground_state": {"method": "r²SCAN", "program": "dft", "energy_above_hull_meV_per_atom": 87, "magnetic_order": "none"}, "notes_on_the_results": {"notes": ["The Born charges, as means over directions and each element's atoms, are 2.10 for Cd, 2.13 for Zn, −2.01 for Se and −2.22 for S."]}, "run_times": {"this_property": ["r²SCAN DFPT Γ-point phonons, permittivity and Born charges with their ground state (4 atoms, 288 k-points, 1,125-point k-mesh for the density and further k-points of its own for the field's response): 34 s on 16 vCPUs (AMD EPYC)."]}}